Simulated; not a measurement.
{"formula": "Nb2Se3S", "space_group": "P3m1", "property": "a calculation that gave no result", "of": {"calculation": "magnetocrystalline anisotropy", "settings": {"functional": "r2SCAN", "self-consistent": false}}, "method": {"name": "magnetocrystalline anisotropy, for the crystal as relaxed in r²SCAN+rVV10", "program": "dft"}, "notes": ["The remaining notes are on the crystal's structure and ground state.", "r²SCAN+rVV10 can give a metal moments that are too large, or that the real one lacks, and can choose the wrong order."], "caution": "The crystal's structure or ground state is in some doubt; see the notes after the results.", "structure": {"cell": {"a": 3.442, "c": 12.649}, "sites": [["Nb", "1a", 0, 0, 0], ["Nb", "1a", 0, 0, 0.4854], ["Se", "1b", "1/3", "2/3", 0.1325], ["Se", "1b", "1/3", "2/3", 0.8673], ["Se", "1c", "2/3", "1/3", 0.6202], ["S", "1c", "2/3", "1/3", 0.3674]], "relaxed_in": "r²SCAN+rVV10", "starting_structure": "a calculated one from the Open Quantum Materials Database"}, "ground_state": {"method": "r²SCAN+rVV10", "program": "dft", "energy_above_hull_meV_per_atom": 8, "magnetic_order": "ferromagnetic", "kind_of_order_is_decided_in_this_method": false}, "notes_on_the_results": {"notes": ["The anisotropy is not settled, since the spins' response to spin–orbit coupling could not be solved.", "The remaining notes are on the crystal's structure and ground state.", "The magnetic order is undecided, since the lowest states are too close to rank with confidence."]}, "run_times": {"this_calculation": ["r²SCAN single point with force-theorem magnetic anisotropy, stopped by an error (6 atoms, 363 k-points, spin-polarised): 29 s on 16 vCPUs (AMD EPYC)."]}}